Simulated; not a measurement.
{"formula": "BiInO3", "space_group": "R3c", "property": "dielectric response", "method": {"name": "r²SCAN perturbation theory, at 0 K", "program": "dft", "known_error": "In our tests of r²SCAN on salts of Pb or Bi, without spin–orbit coupling, the static permittivity was typically 17% from the measured one and up to 68% (12 crystals), and no electronic permittivity under 10 was compared with a measurement."}, "notes": ["r²SCAN can greatly overstate the polar distortion of a salt of Pb or Bi, and the frequencies and the static permittivity may then be well off.", "The indices and the reflectance, at normal incidence, hold well below the gap and above the vibrations, and the polarisability is by Clausius and Mossotti's relation. A single permittivity is a mean over directions, and the single index and the reflectance follow from the mean electronic permittivity. The principal indices are listed lowest first, and the birefringence is their spread.", "Tensors have x along a and y in the plane of a and b, and a Born tensor is that of the atom at its site's listed position, with a row for each direction of the field.", "The listed frequencies are harmonic, at Γ and transverse, with each degenerate set given once. Stability away from Γ wasn't calculated.", "The static permittivity is for a cell that keeps its shape, so it leaves out any part from a piezoelectric strain.", "The remaining notes are on the crystal's structure and ground state.", "With spin–orbit coupling a gap in r²SCAN is usually too narrow, so it needn't be nearer the real one than the gap without."], "caution": "Some of these results are doubtful; see the notes after them.", "values": {"static_permittivity": 31.4, "electronic_permittivity": 5.33, "ionic_permittivity": 26.1, "refractive_index": 2.31, "principal_refractive_indices": [2.256, 2.335, 2.335], "birefringence": 0.079, "reflectance_below_the_gap": 0.156, "electronic_polarisability_Å3_per_formula_unit": 10.2, "static_permittivity_tensor": [[36.0, 0, 0], [0, 36.0, 0], [0, 0, 22.3]], "electronic_permittivity_tensor": [[5.45, 0, 0], [0, 5.45, 0], [0, 0, 5.09]], "born_charges_e": [{"site": "Bi", "mean": 4.45, "tensor": [[4.54, -0.42, 0], [0.42, 4.54, 0], [0, 0, 4.27]]}, {"site": "In", "mean": 3.4, "tensor": [[3.47, 0.05, 0], [-0.05, 3.47, 0], [0, 0, 3.26]]}, {"site": "O", "mean": -2.62, "tensor": [[-2.54, -0.47, 0.85], [-0.26, -2.8, 0.37], [0.81, 0.09, -2.51]]}], "infrared_active_frequencies_cm-1": [79, 131, 141, 197, 221, 239, 267, 303, 313, 368, 426, 523, 533], "permittivity_that_each_adds": [7.06, 3.3, 1.08, 1.48, 2.77, 7.49, 0.33, 1.86, 0.01, 0.25, 0.1, 0.32, 0.03], "other_optical_frequencies_cm-1": [103, 215, 283, 474, 619], "highest_polar_longitudinal_frequency_cm-1": 584}, "measured": ["Measured on InBiO3 (Pnma): static permittivity 45 (film, impedance analyser)."], "structure": {"cell": {"a": 5.862, "c": 14.612}, "sites": [["Bi", "6a", 0, 0, 0], ["In", "6a", 0, 0, 0.2165], ["O", "18b", 0.0931, 0.3679, 0.2753]], "relaxed_in": "r²SCAN", "starting_structure": "a calculated one from the Alexandria database"}, "ground_state": {"method": "r²SCAN", "program": "dft", "energy_above_hull_meV_per_atom": 31, "magnetic_order": "none"}, "notes_on_the_results": {"notes": ["The k-mesh may be coarse for the vibrations. It wasn't refined further, since a small error in their forces would change the static permittivity by under 4%.", "Of the 26.1 that the ions add to the mean permittivity, 7.49 comes from the vibration at 239 cm⁻¹ (kinetic energy 70% O and 30% In), 7.06 from that at 79 cm⁻¹ (83% Bi and 10% In) and 3.30 from that at 131 cm⁻¹ (47% Bi, 41% In and 12% O). The polar vibrations' mean frequency, weighted by what each adds and taken over inverse squares, is 127 cm⁻¹.", "The lowest optical vibration's kinetic energy is 83% Bi and 10% In, and the highest one's 100% O.", "The remaining notes are on the crystal's structure and ground state.", "Without spin–orbit coupling, a wide gap in r²SCAN of an oxide of Bi is typically within about 10% of the measured edge of absorption."]}, "run_times": {"this_property": ["r²SCAN DFPT Γ-point phonons, permittivity and Born charges with their ground state (10 atoms, 4×4×4 k-mesh, further k-points of its own for the field's response): 20 s on 16 vCPUs (AMD EPYC)."]}}